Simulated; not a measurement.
{"formula": "Zr2TiNi3PdAs4", "space_group": "Pm", "property": "plasma frequency and Fermi velocity", "method": {"name": "r²SCAN", "program": "Our DFT code and BoltzTraP2 26.3.1", "known_error": "In our tests on 28 metals, its plasma frequencies missed the measured ones by 13% in the median and were mostly too high, most of all in the magnets Fe and FeSn, at 1.7 and 2.6 times the measured."}, "notes": ["BoltzTraP2 interpolated the bands from 819 irreducible k-points. The sums over the Fermi surface are at 300 K, without spin–orbit coupling. The plasma frequency is Drude's, unscreened. All electrons are taken to have one mean free path λ, which isn't calculated. Correlations that make electrons heavier are left out."], "caution": "Some of these results are doubtful; see the notes after them.", "structure": {"cell": {"a": 6.428, "b": 3.822, "c": 7.218, "beta": 91.39}, "sites": [["Zr", "1a", 0, 0, 0], ["Zr", "1b", 0.4544, 0.5, 0.5201], ["Ti", "1a", 0.5111, 0, 0.1437], ["Ni", "1a", 0.1302, 0, 0.3796], ["Ni", "1a", 0.592, 0, 0.7782], ["Ni", "1b", 0.34, 0.5, 0.8876], ["Pd", "1b", 0.8348, 0.5, 0.2732], ["As", "1a", 0.2168, 0, 0.6998], ["As", "1a", 0.7474, 0, 0.4732], ["As", "1b", 0.2323, 0.5, 0.1983], ["As", "1b", 0.7088, 0.5, 0.9326]], "relaxed_in": "r²SCAN", "starting_structure": "a calculated one from the Open Quantum Materials Database"}, "values": {"plasma_frequency_eV": 1.06, "rms_fermi_velocity_1e5_m_per_s": 1.93, "resistivity_times_mean_free_path_1e-16_ohm_m2": 92.4, "lowest_plasma_frequency_eV": 0.85, "highest_plasma_frequency_eV": 1.22, "resistivity_times_mean_free_path_along_best_axis_1e-16_ohm_m2": 74.9, "resistivity_times_mean_free_path_along_worst_axis_1e-16_ohm_m2": 139}, "ground_state": {"method": "r²SCAN", "program": "our DFT code", "energy_above_hull_meV_per_atom": 42, "magnetic_order": "none"}, "repeats": [{"of": "a sum over the Fermi surface", "report": ["Fermi surface at 300 K, on the structure that our DFT code relaxed, by BoltzTraP2 on VASP's bands in r²SCAN without spin–orbit coupling.", "The plasma frequency is 1.22 eV along [10−1], 1.09 along b and 0.85 at 5° from [101], with a root mean square of 1.06. The root-mean-square velocity is 1.94 × 10⁵ m/s. On its own k-mesh and at 300 K, this sum has 0.19 states per eV and atom at the Fermi level.", "With one mean free path for all electrons, the resistivity times that path is 74.9 × 10⁻¹⁶ Ω m² at 3° from [10−1], 83.9 along b and 139 at 3° from [101], with a harmonic mean of 92.5.", "Each run chooses its own uniform k-mesh, which here has 3,060 points, so part of any difference from another run may be the mesh's."], "run_times": {"this_calculation": ["BoltzTraP2, band interpolation and Boltzmann transport, 3 runs (11 atoms, 4 bands): from 2 s (124 irreducible k-points) to 4 s (819 irreducible k-points) on 4 vCPUs (AMD EPYC), summing to 8 s."]}}], "notes_on_the_results": {"notes": ["The plasma frequency is 1.22 eV along [10−1], 1.09 along b and 0.85 at 5° from [101], with a root mean square of 1.06. On their own k-mesh, these sums have 0.19 states per eV and atom at the Fermi level.", "The resistivity times λ is 74.9 × 10⁻¹⁶ Ω m² at 3° from [10−1], 83.8 along b and 139 at 3° from [101], with a harmonic mean of 92.4.", "In this method it has few carriers, whose number rests on a slight overlap of the bands, so these figures are only rough."]}, "run_times": {"this_property": ["Our DFT code, r²SCAN single point with band energies, 5 runs (11 atoms, 240 k-points): from 21 s (bands at 325 k-points) to 49 s (bands at 819 k-points) on 16 vCPUs, summing to 2.4 min.", "BoltzTraP2, band interpolation and Boltzmann transport, 3 runs (11 atoms, 4 bands): from 2 s (124 irreducible k-points) to 4 s (819 irreducible k-points) on 4 vCPUs (Intel Xeon), summing to 9 s.", "Together these used 38 vCPU-minutes."]}}